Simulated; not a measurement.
{"formula": "ScCo2RuB", "space_group": "P4/mmm", "property": "orbital make-up of the electronic states", "method": {"name": "r²SCAN, with Löwdin's projections of the states", "program": "our DFT code", "known_error": "In our tests on 61 crystals, our DFT code and VASP agreed within 0.05 eV on a centre and 1 point on a share nine times in ten, but another choice of orbitals often changes a share by 10 to 60% of itself, and typically moves a centre by 0.1 eV, or by 0.3 for an early metal's d and 0.7 for a metal's p."}, "notes": ["Our DFT code projects the states on free atoms' orbitals, made orthogonal by Löwdin's method, and our own script averages over energy, so counts and shares are approximate.", "A shell's centre is the mean energy of the middle 80% of its filled states, over all its element's atoms, and its marks are the means around their 10% and 90% points. Its count includes its share of the bonds, so a formally empty shell has one too.", "Energies are from the Fermi level, and states are counted down to −12 eV, or −17 for Sc 3d and B 2p. A shell may have gaps between its marks, so its centre is a mean and needn't be a level. Weight in a distant band can pull a mark far out, and the centre too.", "Densities of states are of both spins, and are converged to about 5%, except beside narrow peaks and in dips. Those at the Fermi level are averaged over about 0.1 eV, so beside a steep edge they take in its tail.", "The rest of the states lies in shells that aren't named, such as most elements' outer s, or in no orbital, as between the atoms. Most metals' empty p shells aren't projected on, so their neighbours' counts and shares take in part of that weight.", "The d shell of Sc is wide enough to take in part of the neighbours' states, so its weight in the filled states and at the Fermi level can be too high.", "The remaining notes are on the crystal's structure and ground state.", "r²SCAN puts the magnetic metals Cr, Fe and Co too low in energy beside many of their compounds, so one that has been made can seem unstable, most of all where that element is among its competing phases.", "r²SCAN can give a metal moments that are too large, or that the real one lacks, and can choose the wrong order."], "values": {"filled_shells": {"Sc 3d": {"electrons_per_atom": 1.8, "centre_eV": -2.0, "lower_mark_eV": -4.3, "upper_mark_eV": -0.5}, "Co 3d": {"electrons_per_atom": 7.8, "centre_eV": -1.92, "lower_mark_eV": -3.9, "upper_mark_eV": -0.5}, "Ru 4d": {"electrons_per_atom": 7.4, "centre_eV": -2.34, "lower_mark_eV": -5.0, "upper_mark_eV": -0.6}, "B 2p": {"electrons_per_atom": 2.7, "centre_eV": -4.17, "lower_mark_eV": -5.8, "upper_mark_eV": -1.5}}, "states_at_the_fermi_level_per_eV_per_atom": 0.4, "mean_states_per_eV_per_atom_in_ranges_from_the_fermi_level": {"−1.5 to 0 eV": 1.33, "−0.3 to 0 eV": 0.91, "0 to 0.3 eV": 0.25, "0 to 1.5 eV": 0.41}, "shares_at_the_fermi_level_percent": {"Co 3d": 62, "Ru 4d": 19, "Sc 3d": 5, "B 2p": 3, "the rest": 11}, "states_at_the_fermi_level_per_eV_per_atom_of_its_element": {"Sc 3d": 0.097, "Co 3d": 0.62, "Ru 4d": 0.38, "B 2p": 0.066}}, "structure": {"cell": {"a": 3.884, "c": 4.08}, "sites": [["Sc", "1a", 0, 0, 0], ["Co", "2e", 0, 0.5, 0.5], ["Ru", "1c", 0.5, 0.5, 0], ["B", "1d", 0.5, 0.5, 0.5]], "relaxed_in": "r²SCAN", "starting_structure": "a calculated one from the Alexandria database"}, "ground_state": {"method": "r²SCAN", "program": "our DFT code", "energy_above_hull_meV_per_atom": 100, "magnetic_order": "ferromagnetic"}, "notes_on_the_results": {"notes": ["Within 1.5 eV of the Fermi level the density of states, per eV and atom and averaged over about 0.1 eV, is highest (1.67) at −1.05 eV. Within 1.5 eV of the Fermi level it is lowest (0.21) at +0.25 eV."]}, "run_times": {"this_property": ["Our DFT code, r²SCAN single point with density of states (5 atoms, 9×9×9 k-mesh, 4,624-point k-mesh for the density of states, spin-polarised): 16 s on 16 vCPUs (Intel Xeon)."]}}